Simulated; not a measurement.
{"formula": "SrGaAlS4", "space_group": "P4/nbm", "property": "point defect", "of": {"defect": "Ga on Al's site"}, "method": {"name": "r²SCAN supercell at one k-point, searched from several starting structures in PBEsol, corrected for its size, and set against HSE06's band edges", "program": "VASP 6.6.1, with our DFT code for the band edges and the permittivity, and pydefect 0.10.1 for the correction", "known_error": "This sort of defect wasn't checked systematically, but donors' levels deeper than 0.1 eV were 0.4 eV from measured ones on average, and anion vacancies' 0.6 eV, and localised holes were up to 0.8 eV too deep; formation energies were 0.5 eV off for Schottky and Frenkel pairs, nearly all in halides, and a like calculation of neutral oxygen vacancies was 0.8 eV off."}, "notes": ["Charges from +2 to −2 were calculated, in a supercell of 56 atoms whose images lie 11.9 Å apart. There, at one mean-value k-point, away from Γ, VASP relaxed 15 defect structures with PBEsol, and then, with r²SCAN, the best at each charge that the defect held. A relaxation stops, often at its first step in the second functional, once it is predicted to gain under 4 meV more in the first or 8 meV in the second, and that gain is counted. One that runs out of steps may have up to 50 meV left. The size correction (after Kumagai and Oba) uses a static permittivity of 7.9 to 9.5 by axis.", "The remaining notes are on the crystal's structure and ground state.", "The gap in r²SCAN is typically 20 to 30% too narrow, by our tests."], "caution": "Some of these results are doubtful; see the notes after them.", "structure": {"origin_choice": 2, "cell": {"a": 7.487, "c": 5.948}, "sites": [["Sr", "2a", 0.25, 0.25, 0], ["Ga", "2d", 0.75, 0.25, 0.5], ["Al", "2c", 0.75, 0.25, 0], ["S", "8m", 0.0873, 0.9127, 0.2445]], "relaxed_in": "r²SCAN", "starting_structure": "a calculated one, made by putting other elements into a structure from the Materials Project or the Crystallography Open Database and relaxing it with the learned potential PET-OMat"}, "values": {"host_band_gap_eV": 3.74, "stable_charges": [1, 0], "transition_levels": [{"charges": "+1/0", "above_valence_band_eV": 0.1, "below_conduction_band_eV": 3.64, "kind": "hole localised at the defect"}], "formation_energy_with_fermi_level_at_valence_band_top_eV": {"+1": -0.08, "0": 0.03}, "formation_energy_with_fermi_level_in_mid_gap_eV": 0.03, "growth_for_these_energies": {"favours_the_defect": "most", "chemical_potentials_from_elements_at_0_K_eV": {"Ga": 0.0, "Al": -1.13}, "in_equilibrium_with": ["the phases into which the crystal would decompose, in its place", "solid SrAl₂S₄ from the Materials Project", "solid SrGa₂S₄ from the Materials Project"]}, "unpaired_electrons": {"+1": 1, "0": 0}}, "ground_state": {"method": "r²SCAN", "program": "our DFT code", "energy_above_hull_meV_per_atom": 21, "magnetic_order": "none"}, "notes_on_the_results": {"notes": ["Aligned by the mean electrostatic potential, HSE06's valence-band top lies 0.42 eV below r²SCAN's, and its conduction-band bottom 0.22 eV above r²SCAN's, whose gap is 3.11 eV with the supercell's settings. Unless it is said below, a deep level stays put while those edges move, so its depth changes by that edge's shift.", "At the level (+1/0) the hole is localised on a single S (one with 2 Ga and 2 Sr neighbours). Its energy is taken from the orbital that it empties, in the distorted cell with that orbital filled, since r²SCAN would spread it out, and moves with the valence-band top from r²SCAN to HSE06.", "At a charge of 0, it has 4 S at 2.29 Å, where Al had 4 S at 2.25 Å. At a charge of +1 the defect has the localised hole. 53% of its orbital is on one S, with 10% on another S nearby. The first S's 2 bonds to Ga, of 2.29 Å, lengthen by between 0.03 and 0.06 Å, and its 2 bonds to Sr, of 3.16 Å, lengthen by between 0.01 and 0.52 Å. The S moves 0.36 Å relative to those neighbours.", "These energies put the crystal 21 meV per atom above its competing phases of other formulas, which is within the functional's error, so it is taken as level with them, which narrows the chemical potentials' range or fixes them.", "These further numbers aren't settled. The distortion that traps the hole costs 0.61 eV, so that its light would peak at 3.03 eV.", "With the Fermi level at the valence-band top, the formation energy is 1.40 eV at a charge of +2. By these runs that charge is never stable, and in a larger cell the defect may not keep it.", "With the Fermi level less than 0.08 eV above the valence-band top its energy is below zero, so it would form until it had pushed the Fermi level back.", "The level (+1/0) lies so near the valence-band top that the charge +1 may not be stable. An electron that might trap itself beside it wasn't sought. Only the nearest neighbours are listed, so longer bonds may be left out. HSE06 often makes so wide a gap too narrow, by a few tenths of an eV or, in the widest, by over 2 eV, so levels may lie further from one edge or both than is given, and one just inside the true gap may be missed. The edges' error also passes into the formation energies of charged states, and of those with a shallow or localised carrier."]}, "run_times": {"this_property": ["Our DFT code, r²SCAN single point (14 atoms, 36 k-points): 10 s on 4 vCPUs (AMD EPYC).", "Our DFT code, HSE06 single point with band energies (14 atoms, 16 k-points, bands at 2 k-points): 41 s on 16 vCPUs (AMD EPYC).", "Our DFT code, r²SCAN single point with band energies (14 atoms, 54 k-points, bands at 4 k-points): 9 s on 4 vCPUs (AMD EPYC).", "Our DFT code, r²SCAN DFPT Γ-point phonons, permittivity and Born charges with their ground state (14 atoms, 36 k-points, further k-points of its own for the field's response): 23 s on 16 vCPUs (AMD EPYC).", "pydefect, finite-size charge corrections, 17 runs: 2 to 4 s each on 4 vCPUs (Intel Xeon), summing to 38 s.", "Its runs, timed or not, include those on the perfect crystal, and any on an element, but not those behind its hull of competing phases."]}}